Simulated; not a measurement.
{"step": "MoCl4* + Si* → MoCl3* + SiCl*", "face": "Mo(321)", "about": "Part of a network of reactions for the thermal atomic layer deposition of Mo on itself. The slab was cut from the crystal at rev-vdW-DF2's lattice (a = 3.149 Å), and is 8.2 Å thick, with its lowest 45% of atoms held. It has narrow (110) terraces, between close-packed steps. In rev-vdW-DF2's tests of this slab with Cl, CO and an adatom, a finer k-mesh than the energies' moved an energy of adsorption by up to 0.02 eV (0.9%), a wider cell (where the site was the same) by 0.010 eV (0.5%), and more held layers by 0.007 eV (0.4%), where the percentages are of those energies' mean size.", "method": "Plane-wave PAW DFT in our DFT code. rev-vdW-DF2 made the structures and vibrations, from starts that learned potentials proposed, and r²SCAN+rVV10, optB88-vdW and RPBE are single points on those structures. optB88-vdW is close kin to rev-vdW-DF2, so their agreement shows little, and RPBE has no dispersion, so it binds large fragments too weakly. A star marks what is adsorbed. Each fragment is alone in its cell on a clean face, where a film that grows is crowded and rough. Energies are electronic, with no zero-point energy unless they say so. The slab is Mo66, with its lowest 30 atoms held, in a cell of 1.11 nm² by 25 Å, with a dipole correction. Its k-mesh is 2×2 shifted for structures and 3×3 for energies, which are extrapolated from a Gaussian smearing of 0.2 eV. Each energy had a search for lower electronic states. rev-vdW-DF2's also tested for a magnet, and the other methods have spin only where it found one. Wavenumbers are with the slab held still, so by the reduced mass the stretch of a bond to one of its atoms is too low, by up to about half where that atom is much the lighter. Reactants and products are each at their lowest found, and apart, from runs that aren't among those timed here. For a metal complex that any cycle doses, a whole silane, H2, O2, O3 and N2O, that is only among the forms in which it lands from the gas. Atoms count as bonded within 1.22 times the sum of their covalent radii plus 0.1 Å, and hollows of different stacking aren't told apart.", "search": "The learned potential PET-MAD began 36 scans and 80 guesses with the bonds half made, and refined the lowest, which it also tried at 24 other places. Another learned potential climbed from 32 copies of the lowest tops. DFT tried 1 of the lowest paths, and a lower one may exist. Moves between sites and conformers are taken to be faster than the step. One calculator jumped between all these structures, which is the likely cause of any warning on its trajectory's energy.", "known_errors": ["Against 15 barriers of small molecules on Ru, Rh, Ir and NiAl, derived from measurements (three are those of functionals that match molecular beams, one of them RPBE), the mean absolute error was 0.41 eV (46% of the mean size) in rev-vdW-DF2, 0.50 (55%) in r²SCAN+rVV10, 0.35 (39%) in optB88-vdW and 0.16 (18%) in RPBE. On average rev-vdW-DF2 put the 7 from the gas 0.56 eV (77%) too low, the 5 splittings on the surface 0.29 eV (31%) too low and the 3 recombinations 0.28 eV (22%) too high. In rev-vdW-DF2, 29 differences between them of over 0.2 eV (0.87 on average) were 58% off, and 86% had the right sign. So rev-vdW-DF2 missed our pass mark (0.2 eV and 25%, with differences under 50% off and 85% right in sign). RPBE met it. Trends between faces are barely tested. No measured case had a halogen, a precursor or a large ligand, or was on Mo or a silicide.", "In all 26 whole reactions that were checked against tabulated enthalpies (of metal halides, carbonyls and RuO₄), all four methods put the way from the gaseous precursor to the film too far uphill, by a mean 1.6 to 1.9 eV a molecule (47% to 57% of the mean size). Their spread doesn't show this error, and how it's shared among the steps is unknown.", "A random 162 steps were searched again on PET-MAD alone, about three times as hard and from another seed. In rev-vdW-DF2 its top was over 0.1 eV lower (about 14% of a typical barrier) in 24, and that much higher in 11. Only 10 of the lower ones were converged saddles that lead to the products, and those were at most 0.5 eV lower.", "As a test of the program alone, VASP made r²SCAN+rVV10 single points on the same structures for 1099 steps of smaller fragments without spin. Its barriers differed from our DFT code's by a mean 0.004 eV (0.6% of their mean size), and by at most 0.03."], "outcome": "The top is a saddle that was converged on DFT's forces, with a negative curvature along its mode. DFT relaxations from its two sides gave the structures before and after it. Those could stop at 0.05 eV/Å, so either may be a shelf and no true minimum.", "top_above_the_reactants_eV": {"rev-vdW-DF2": 1.41, "r²SCAN+rVV10": 1.57, "optB88-vdW": 1.43, "RPBE": 1.31, "range": "0.26 eV, 18% of their mean size (0.16 eV without RPBE)"}, "rates": {"about": "By transition-state theory, at kT/h over the highest in free energy of the top and the two sides, with no tunnelling, diffusion or count of equivalent paths. Where two fragments meet, a constant is per site, and is to be multiplied by both coverages. The adsorbate's atoms vibrate harmonically on a rigid slab, with imaginary modes and those under 50 cm⁻¹ raised to that, which understates the entropy of what is loosely bound.", "°C": [200, 300, 400], "forward": {"rev-vdW-DF2_zero_point_change_to_the_top_eV": 0.0, "rev-vdW-DF2_prefactor_over_the_top_at_300_°C_per_s": "2.2e+12", "log10_rate_constant_per_s": {"rev-vdW-DF2": [-2.6, 0.0, 1.8], "r²SCAN+rVV10": [-4.3, -1.4, 0.7], "optB88-vdW": [-2.9, -0.2, 1.7], "RPBE": [-1.6, 0.8, 2.6], "range": [2.7, 2.2, 1.9], "range_without_RPBE": [1.7, 1.4, 1.1]}}}, "in_rev-vdW-DF2": {"apart": {"MoCl4*": "Mo to 4 Mo; Cl to 2 Mo (×3); Cl to 1 Mo", "Si*": "Si to 6 Mo", "SiCl*": "Si to 6 Mo"}, "along_the_path": {"before": {"eV_against_the_top_on_the_structures_mesh": -1.17, "parting_Mo1–Cl4_Å": 2.48, "forming_Cl4–Si6_Å": 3.59, "bonded": "Mo to 4 Mo; Cl to 1 Mo (×2); Cl to 2 Mo (×2); Si to 6 Mo"}, "top": {"eV_against_the_top_on_the_structures_mesh": 0.0, "parting_Mo1–Cl4_Å": 4.26, "forming_Cl4–Si6_Å": 2.33, "bonded": "Mo to 3 Mo; Cl to 1 Mo (×2); Cl to 2 Mo (×2); Si to 6 Mo"}, "after": {"eV_against_the_top_on_the_structures_mesh": -0.07, "parting_Mo1–Cl4_Å": 4.67, "forming_Cl4–Si6_Å": 2.34, "bonded": "Mo to 4 Mo; Cl to 2 Mo (×3); Cl to 1 Mo; Si to 6 Mo"}}, "at_the_top": {"bonds_to_the_slab_Å": {"Mo1–Mo(s)": [2.5, 2.56, 2.57], "Cl2–Mo(s)": [2.58], "Cl3–Mo(s)": [2.5, 2.65], "Cl4–Mo(s)": [2.65], "Cl5–Mo(s)": [2.51, 2.58], "Si6–Mo(s)": [2.52, 2.54, 2.54, 2.87, 2.89, 3.08]}, "own_bonds_Å": {"Mo1–Cl2": 2.42, "Mo1–Cl3": 2.62, "Mo1–Cl5": 2.61, "Cl4–Si6": 2.33}, "bader_charge_e": -1.77, "bader_charges_e": {"Mo1": 0.58, "Cl2": -0.6, "Cl3": -0.59, "Cl4": -0.67, "Cl5": -0.57, "Si6": 0.08}, "work_function_eV": {"clean": 4.45, "with_it": 4.59}, "d_band_centre_of_the_bonded_atoms_when_clean_eV": -0.19, "largest_move_of_a_slab_atom_Å": 0.26, "wavenumbers_cm-1": "32i 65 66 84 92 105 132 143 147 165 186 208 224 226 236 285 291 303", "structure_Å": "Mo1 0.00 0.00 1.43; Cl2 -2.33 0.62 1.69; Cl3 2.50 -0.27 2.15; Cl4 2.08 -3.69 1.86; Cl5 0.72 2.36 2.27; Si6 2.77 -5.59 0.69; Mo(s) -1.28 0.74 -0.67; Mo(s) 0.76 -1.12 -0.67; Mo(s) 1.79 1.32 0.16; Mo(s) 3.74 -0.67 0.02; Mo(s) 2.72 -3.03 -0.62; Mo(s) 1.79 -7.87 0.15; Mo(s) 1.74 -5.40 -1.60; Mo(s) 3.77 -7.30 -1.42; Mo(s) 4.76 -4.87 -0.72; Mo(s) -0.18 -6.17 0.04"}}, "notes": ["MoCl3* has no energy, as it relaxed to MoCl* + 2 Cl*."], "run_times": ["a search for a fragment's poses with the learned potential PET-MAD (71 atoms): 884 s on 16 vCPUs (AMD EPYC).", "a search for a step's saddles with the learned potential PET-MAD (72 atoms): 2,744 s on 16 vCPUs (Intel Xeon).", "rev-vdW-DF2 search for a saddle and its ends in our DFT code, with the learned potential PET-MAD choosing the steps (72 atoms): 1,723 s on 16 vCPUs (Intel Xeon).", "rev-vdW-DF2 relaxation of a slab in our DFT code (66 atoms): 29 s on 16 vCPUs (AMD EPYC).", "rev-vdW-DF2 single point on a slab in our DFT code, with a search for lower electronic states, 3 runs (66 to 72 atoms): 16 to 667 s each on 16 vCPUs (AMD EPYC).", "r²SCAN+rVV10 single point on a slab in our DFT code, with a search for lower electronic states, 2 runs (66 to 72 atoms): 117 to 195 s each on 16 vCPUs (AMD EPYC).", "optB88-vdW single point on a slab in our DFT code, with a search for lower electronic states, 2 runs (66 to 72 atoms): 36 to 261 s each on 16 vCPUs (AMD EPYC, Intel Xeon).", "RPBE single point on a slab in our DFT code, with a search for lower electronic states, 2 runs (66 to 72 atoms): 34 to 36 s each on 16 vCPUs (AMD EPYC).", "searches for saddles and their ends with a learned potential, and not DFT (72 atoms): 9 s on one shared H100.", "rev-vdW-DF2 force constants of an adsorbate by finite differences in our DFT code (72 atoms): 508 s on 16 vCPUs (AMD EPYC)."]}